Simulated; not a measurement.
{"material": "amorphous Ti₀.₈Ta₀.₂O₂.₁ on InSb", "family": "amorphous insulators on silicon, germanium and other cubic channels", "design": {"channel": "InSb", "host": "Ti", "guest": "Ta", "share": 0.2, "nitrogen": 0}, "what": "one periodic stack of amorphous Ti₀.₈Ta₀.₂O₂.₁ and InSb(001), with two interfaces", "formula": "In48Ta12Ti48O138Sb40", "method": "A stack is periodic, with two abrupt interfaces on InSb(001), and has no native oxide, interlayer, hydrogen or fixed charge. Both of the channel's faces end in In. The insulator has just enough extra anions to take the electrons of the faces' cut bonds. The insulator was melted and quenched between the faces by the learned potential PET-MAD, with every mass set to 25 u, under restraints that keep the channel whole, its back bonds free of anions, the anions apart and the film unpolarised. Then r²SCAN relaxed it for up to about eight steps at one k-point, with the channel's inner planes held, and lined up the two sides by the potentials at their atoms. The insulator's edges are medians over 6 cells of the glass alone, which PET-MAD quenched and r²SCAN relaxed. They are from PBE0 with 1/ε∞ of exact exchange, in one snapshot of PET-MAD's zero-point and 300 K vibrations. The channel's edges are HSE06's at r²SCAN's lattice, with the valence edge raised as spin–orbit coupling raises r²SCAN's. The code is our DFT code, but for the channel's lattice and spin–orbit shift and the glass's ε∞, which are VASP's.", "check_against_measurements": {"summary": "This method failed its check, against internal photoemission from one group on 12 channels and photoemission from seven groups on silicon. Between channels, a change in the insulator's conduction edge over the channel's valence edge was 0.68 eV off (root mean square), where 0.5 was allowed and predicting no change gives 0.70. A change of insulator was 0.69 eV off for electrons, against 0.64, and 0.87 for holes, against 0.92. Without silica, both were about twice as far off as predicting no change. Against internal photoemission, the conduction edges of insulators other than silica lay 0.5 eV too low on silicon, on average, and 0.5 eV too high on germanium. Barriers for holes were 0.7 eV too high on average, and Al₂O₃'s and HfO₂'s on silicon 0.9 to 2.3 eV too high. Nine of the alloy channels weren't compared, SiGe among them. The channel's gap, which the barrier for electrons subtracts, is unchecked, as are the density, the permittivity and the bonds.", "properties": {}}, "caveats": ["The potential feels no long-range field, and it sets where the ions near the interface end up, and so the interface's dipole. Melting eight pairs again in r²SCAN moved their mean barriers by up to 0.7 eV, and the standard errors leave that out.", "A stack has a gap if r²SCAN gives it over 0.3 eV at its one k-point. The others are averaged in, and the mean is unsound if they are the majority.", "By our own rule, a cell is partly crystallised if its cations' strongest Bragg peak is over half a perfect crystal's. Glassy ones have 0.15 to 0.4 of it, and some lie between.", "The hybrid's gaps of these glasses can miss those of real films by about 2 eV either way. Silica's is 9.9 eV against a measured 8.9 (Afanas'ev and Stesmans, 2000)."], "caution": "Some of these results are doubtful; see the notes after them.", "this_stack": {"electron_barrier_ev": 1.871, "hole_barrier_ev": 2.978, "r2scan_gap_at_one_k_point_ev": 1.053}, "mean_of_all_stacks": {"electron_barrier_ev": 1.796, "hole_barrier_ev": 3.053, "percent_with_a_gap": 100.0}, "partly_crystallised": false, "strongest_bragg_peak_of_the_cations": 0.181, "mean_atom_of_the_channel_faces": {"bonds_to_insulator_anions": 2.312, "bonds_to_insulator_cations": 0.25, "bonds_along_the_face": 0.0, "share_with_under_four_bonds": 0.0}, "largest_force_left_ev_angstrom": 0.283, "quench_ps": 13.8, "structure_from_learned_potential": {"lattice_angstrom": [[13.113, 0.0, 0.0], [0.0, 13.113, 0.0], [0.0, 0.0, 34.947]], "sites_fractional": [["In", 0.9604, 0.9368, 0.4737], ["In", 0.258, 0.2667, 0.4629], ["In", 0.9688, 0.4558, 0.48], ["In", 0.2563, 0.7617, 0.4614], ["In", 0.4592, 0.9557, 0.4623], ["In", 0.7617, 0.2556, 0.4778], ["In", 0.4653, 0.4646, 0.4606], ["In", 0.7312, 0.724, 0.4678], ["Sb", 0.1116, 0.3804, 0.4229], ["Sb", 0.362, 0.1146, 0.4215], ["Sb", 0.1095, 0.8673, 0.4201], ["Sb", 0.3718, 0.6214, 0.4177], ["Sb", 0.6227, 0.3572, 0.424], ["Sb", 0.8719, 0.1099, 0.4304], ["Sb", 0.6221, 0.8673, 0.4216], ["Sb", 0.864, 0.6002, 0.4219], ["In", 0.9933, 0.2401, 0.3784], ["In", 0.2382, 0.9926, 0.3743], ["In", 0.9832, 0.7326, 0.3762], ["In", 0.2415, 0.4969, 0.3742], ["In", 0.4938, 0.2416, 0.3758], ["In", 0.7484, 0.0001, 0.3768], ["In", 0.5003, 0.7468, 0.3738], ["In", 0.7378, 0.4899, 0.3749], ["Sb", 0.125, 0.125, 0.3283], ["Sb", 0.375, 0.375, 0.3283], ["Sb", 0.125, 0.625, 0.3283], ["Sb", 0.375, 0.875, 0.3283], ["Sb", 0.625, 0.125, 0.3283], ["Sb", 0.875, 0.375, 0.3283], ["Sb", 0.625, 0.625, 0.3283], ["Sb", 0.875, 0.875, 0.3283], ["In", 0.0, 0.0, 0.2814], ["In", 0.25, 0.25, 0.2814], ["In", 0.0, 0.5, 0.2814], ["In", 0.25, 0.75, 0.2814], ["In", 0.5, 0.0, 0.2814], ["In", 0.75, 0.25, 0.2814], ["In", 0.5, 0.5, 0.2814], ["In", 0.75, 0.75, 0.2814], ["Sb", 0.125, 0.375, 0.2345], ["Sb", 0.375, 0.125, 0.2345], ["Sb", 0.125, 0.875, 0.2345], ["Sb", 0.375, 0.625, 0.2345], ["Sb", 0.625, 0.375, 0.2345], ["Sb", 0.875, 0.125, 0.2345], ["Sb", 0.625, 0.875, 0.2345], ["Sb", 0.875, 0.625, 0.2345], ["In", 0.0, 0.25, 0.1876], ["In", 0.25, 0.0, 0.1876], ["In", 0.0, 0.75, 0.1876], ["In", 0.25, 0.5, 0.1876], ["In", 0.5, 0.25, 0.1876], ["In", 0.75, 0.0, 0.1876], ["In", 0.5, 0.75, 0.1876], ["In", 0.75, 0.5, 0.1876], ["Sb", 0.125, 0.125, 0.1407], ["Sb", 0.375, 0.375, 0.1407], ["Sb", 0.125, 0.625, 0.1407], ["Sb", 0.375, 0.875, 0.1407], ["Sb", 0.625, 0.125, 0.1407], ["Sb", 0.875, 0.375, 0.1407], ["Sb", 0.625, 0.625, 0.1407], ["Sb", 0.875, 0.875, 0.1407], ["In", 0.0049, 0.995, 0.0933], ["In", 0.2492, 0.2529, 0.093], ["In", 0.0082, 0.4939, 0.0915], ["In", 0.2401, 0.7615, 0.0957], ["In", 0.4992, 0.9995, 0.0922], ["In", 0.7469, 0.2538, 0.0964], ["In", 0.4837, 0.5129, 0.0955], ["In", 0.7476, 0.7564, 0.0939], ["Sb", 0.1278, 0.3692, 0.0398], ["Sb", 0.3693, 0.1251, 0.0459], ["Sb", 0.102, 0.8513, 0.0467], ["Sb", 0.3495, 0.6279, 0.0488], ["Sb", 0.631, 0.3988, 0.0584], ["Sb", 0.8742, 0.1305, 0.0521], ["Sb", 0.6258, 0.8762, 0.0438], ["Sb", 0.8798, 0.634, 0.0478], ["In", 0.0034, 0.2268, 0.9967], ["In", 0.2324, 0.9839, 0.0094], ["In", 0.8987, 0.7532, 0.9813], ["In", 0.2414, 0.5046, 0.9911], ["In", 0.5156, 0.2629, 0.0166], ["In", 0.7334, 0.0338, 0.0026], ["In", 0.5101, 0.7167, 0.0087], ["In", 0.73, 0.5363, 0.0043], ["O", 0.1543, 0.3908, 0.7109], ["O", 0.1426, 0.6079, 0.5776], ["O", 0.6426, 0.1773, 0.9931], ["Ti", 0.8728, 0.4925, 0.7744], ["Ta", 0.0135, 0.6411, 0.5982], ["Ti", 0.5099, 0.0729, 0.6999], ["Ti", 0.7345, 0.4419, 0.8546], ["O", 0.8029, 0.958, 0.6697], ["O", 0.3578, 0.4962, 0.6738], ["Ti", 0.2481, 0.3015, 0.6232], ["O", 0.8902, 0.3474, 0.7305], ["O", 0.2442, 0.5901, 0.7336], ["O", 0.1094, 0.5084, 0.8588], ["O", 0.5247, 0.0134, 0.5089], ["Ti", 0.5968, 0.0868, 0.5405], ["Ti", 0.9027, 0.2802, 0.8402], ["O", 0.6536, 0.1012, 0.6865], ["O", 0.8452, 0.0707, 0.7248], ["O", 0.013, 0.4896, 0.7799], ["O", 0.2823, 0.9066, 0.6452], ["O", 0.8136, 0.2654, 0.672], ["O", 0.762, 0.6654, 0.964], ["Ti", 0.0228, 0.8547, 0.7486], ["O", 0.3018, 0.7964, 0.7352], ["Ti", 0.5893, 0.736, 0.6236], ["O", 0.8614, 0.3739, 0.8783], ["O", 0.5353, 0.5023, 0.7205], ["O", 0.3782, 0.6994, 0.5485], ["Ta", 0.862, 0.4034, 0.9335], ["O", 0.4998, 0.1503, 0.5706], ["O", 0.8992, 0.9145, 0.9906], ["O", 0.7913, 0.4892, 0.6619], ["O", 0.3413, 0.5192, 0.5822], ["O", 0.0256, 0.9878, 0.7339], ["O", 0.5883, 0.1663, 0.8234], ["Ta", 0.1856, 0.8055, 0.8368], ["O", 0.5822, 0.3321, 0.774], ["Ta", 0.3744, 0.5347, 0.7279], ["Ti", 0.0007, 0.9541, 0.5758], ["Ti", 0.9225, 0.4176, 0.5793], ["O", 0.3826, 0.2817, 0.6321], ["O", 0.0842, 0.7265, 0.6393], ["Ti", 0.9972, 0.7075, 0.6822], ["O", 0.8563, 0.6326, 0.786], ["O", 0.4114, 0.5733, 0.7799], ["Ta", 0.9819, 0.8542, 0.8883], ["Ta", 0.9966, 0.985, 0.9612], ["Ti", 0.4207, 0.8163, 0.71], ["O", 0.5585, 0.3486, 0.9582], ["Ti", 0.3719, 0.4069, 0.5409], ["Ti", 0.246, 0.5945, 0.543], ["O", 0.9054, 0.5406, 0.9324], ["O", 0.3761, 0.3503, 0.4904], ["O", 0.7361, 0.8591, 0.7359], ["O", 0.0135, 0.7336, 0.8484], ["O", 0.0902, 0.9126, 0.6126], ["Ti", 0.6513, 0.2458, 0.9475], ["O", 0.4771, 0.429, 0.8356], ["Ti", 0.6172, 0.0306, 0.913], ["Ti", 0.5376, 0.3053, 0.8221], ["Ti", 0.9165, 0.696, 0.5223], ["O", 0.4837, 0.0585, 0.6482], ["O", 0.6733, 0.544, 0.8262], ["O", 0.4852, 0.2036, 0.7167], ["O", 0.2236, 0.3908, 0.8001], ["O", 0.5186, 0.658, 0.8493], ["O", 0.6465, 0.3323, 0.6983], ["O", 0.708, 0.9888, 0.7943], ["Ti", 0.4911, 0.2614, 0.5994], ["O", 0.222, 0.46, 0.5271], ["O", 0.2824, 0.6959, 0.6328], ["O", 0.6767, 0.6578, 0.7513], ["O", 0.0628, 0.8743, 0.939], ["O", 0.8134, 0.1952, 0.8108], ["O", 0.4869, 0.7586, 0.9528], ["O", 0.4405, 0.8064, 0.8892], ["Ti", 0.0061, 0.1992, 0.6168], ["O", 0.0968, 0.9047, 0.8615], ["Ti", 0.9326, 0.2395, 0.7024], ["O", 0.421, 0.9138, 0.5853], ["Ti", 0.6649, 0.6728, 0.8424], ["Ti", 0.1491, 0.3384, 0.5457], ["O", 0.8765, 0.8051, 0.4896], ["O", 0.9711, 0.3399, 0.9561], ["O", 0.7183, 0.6441, 0.6095], ["O", 0.2564, 0.2149, 0.7482], ["O", 0.7576, 0.1085, 0.6211], ["O", 0.6546, 0.7008, 0.8977], ["O", 0.5734, 0.5685, 0.9918], ["O", 0.9946, 0.0912, 0.5866], ["O", 0.9304, 0.1226, 0.9574], ["Ti", 0.3182, 0.3088, 0.7796], ["O", 0.1195, 0.2634, 0.5944], ["O", 0.0255, 0.9525, 0.5262], ["O", 0.9057, 0.67, 0.6381], ["O", 0.4298, 0.5323, 0.515], ["O", 0.7626, 0.4071, 0.9724], ["O", 0.6106, 0.2703, 0.6248], ["O", 0.0172, 0.3088, 0.6679], ["O", 0.7757, 0.6542, 0.5221], ["Ti", 0.2033, 0.5826, 0.8876], ["Ti", 0.0967, 0.4335, 0.8157], ["O", 0.479, 0.8152, 0.6552], ["O", 0.3866, 0.4452, 0.9818], ["O", 0.8307, 0.4096, 0.8121], ["Ti", 0.5016, 0.4791, 0.96], ["O", 0.4829, 0.5603, 0.9185], ["O", 0.2092, 0.6677, 0.504], ["O", 0.9091, 0.7493, 0.9211], ["O", 0.4052, 0.2531, 0.812], ["O", 0.5339, 0.7918, 0.7401], ["O", 0.5802, 0.1654, 0.916], ["O", 0.9677, 0.8489, 0.6927], ["O", 0.5653, 0.7436, 0.5725], ["O", 0.0409, 0.1999, 0.7332], ["O", 0.9067, 0.5812, 0.5658], ["Ti", 0.7467, 0.5677, 0.565], ["O", 0.1266, 0.8404, 0.7835], ["O", 0.8092, 0.6661, 0.8593], ["O", 0.852, 0.6801, 0.7047], ["Ti", 0.8023, 0.632, 0.9148], ["Ti", 0.4184, 0.9357, 0.6377], ["O", 0.7343, 0.5054, 0.9027], ["O", 0.233, 0.8307, 0.5696], ["O", 0.6797, 0.7808, 0.8081], ["O", 0.9074, 0.8125, 0.775], ["O", 0.3326, 0.9095, 0.9741], ["O", 0.9875, 0.6102, 0.4955], ["Ti", 0.4255, 0.897, 0.9383], ["Ta", 0.5194, 0.6437, 0.5349], ["Ti", 0.1952, 0.8231, 0.6205], ["O", 0.3054, 0.8759, 0.8351], ["O", 0.4944, 0.6221, 0.6258], ["Ta", 0.7119, 0.1039, 0.8252], ["O", 0.4852, 0.365, 0.5643], ["O", 0.0023, 0.4841, 0.6171], ["O", 0.1014, 0.0641, 0.9857], ["O", 0.7677, 0.488, 0.7386], ["Ti", 0.7723, 0.3962, 0.7013], ["O", 0.2175, 0.6842, 0.8051], ["O", 0.6702, 0.9907, 0.5691], ["Ti", 0.3555, 0.8389, 0.5488], ["O", 0.2031, 0.2104, 0.6624], ["O", 0.5926, 0.9921, 0.7355], ["O", 0.8416, 0.3785, 0.4943], ["O", 0.7439, 0.0735, 0.8759], ["O", 0.382, 0.9847, 0.8984], ["Ti", 0.5749, 0.6374, 0.718], ["O", 0.5724, 0.6922, 0.4907], ["O", 0.5417, 0.967, 0.9505], ["Ti", 0.8948, 0.7426, 0.8256], ["O", 0.7405, 0.037, 0.9436], ["O", 0.0389, 0.5639, 0.685], ["O", 0.1974, 0.4262, 0.6367], ["O", 0.1584, 0.2508, 0.5091], ["O", 0.3524, 0.8651, 0.4953], ["O", 0.648, 0.67, 0.6748], ["O", 0.9916, 0.7523, 0.5643], ["Ti", 0.7811, 0.6229, 0.6581], ["Ti", 0.2041, 0.7138, 0.7552], ["Ti", 0.7008, 0.2005, 0.6526], ["O", 0.7844, 0.4391, 0.5755], ["Ti", 0.5309, 0.3369, 0.7274], ["O", 0.6674, 0.8528, 0.629], ["O", 0.4968, 0.9136, 0.8054], ["O", 0.0277, 0.3147, 0.8254], ["Ti", 0.518, 0.6909, 0.9061], ["Ta", 0.6078, 0.8838, 0.7769], ["O", 0.7828, 0.2476, 0.9282], ["Ti", 0.7332, 0.995, 0.7136], ["O", 0.2852, 0.3171, 0.5691], ["Ti", 0.9414, 0.9997, 0.6924], ["O", 0.8677, 0.9166, 0.5902], ["O", 0.0788, 0.727, 0.7275], ["Ti", 0.08, 0.446, 0.6657], ["O", 0.57, 0.9685, 0.8705], ["O", 0.9226, 0.1817, 0.8763], ["Ti", 0.8475, 0.1198, 0.9131], ["O", 0.4322, 0.6619, 0.7056], ["O", 0.649, 0.3391, 0.8561], ["O", 0.1968, 0.7218, 0.8815], ["O", 0.3873, 0.3859, 0.7419], ["Ti", 0.794, 0.7298, 0.7483], ["O", 0.9304, 0.9855, 0.9093], ["O", 0.6783, 0.1743, 0.5161], ["O", 0.915, 0.2878, 0.5984], ["O", 0.6145, 0.5458, 0.5506], ["Ta", 0.16, 0.2514, 0.7113], ["Ti", 0.4339, 0.9178, 0.8581], ["O", 0.8724, 0.8627, 0.8527], ["O", 0.3216, 0.5554, 0.863], ["Ta", 0.3615, 0.5812, 0.6303], ["O", 0.2051, 0.5504, 0.9374], ["Ti", 0.4296, 0.5543, 0.8313], ["Ta", 0.7493, 0.9634, 0.6119], ["O", 0.4181, 0.956, 0.703], ["O", 0.0181, 0.4022, 0.5397], ["O", 0.9743, 0.1137, 0.6644]]}, "structure_after_r2scan": {"lattice_angstrom": [[13.113, 0.0, 0.0], [0.0, 13.113, 0.0], [0.0, 0.0, 34.947]], "sites_fractional": [["In", 0.9697, 0.9398, 0.4723], ["In", 0.2725, 0.2646, 0.4607], ["In", 0.9849, 0.4627, 0.4773], ["In", 0.2721, 0.7672, 0.4612], ["In", 0.4752, 0.9631, 0.4623], ["In", 0.776, 0.2652, 0.4792], ["In", 0.4748, 0.4691, 0.457], ["In", 0.7497, 0.7241, 0.4657], ["Sb", 0.1234, 0.3784, 0.4223], ["Sb", 0.3705, 0.1117, 0.4197], ["Sb", 0.1182, 0.8658, 0.4204], ["Sb", 0.3787, 0.6249, 0.4159], ["Sb", 0.6325, 0.3573, 0.4244], ["Sb", 0.878, 0.1139, 0.4314], ["Sb", 0.6335, 0.8683, 0.4222], ["Sb", 0.8729, 0.5972, 0.4198], ["In", 0.9971, 0.2424, 0.3783], ["In", 0.2398, 0.9937, 0.3737], ["In", 0.9885, 0.7355, 0.3756], ["In", 0.245, 0.4999, 0.3736], ["In", 0.4994, 0.245, 0.3756], ["In", 0.7531, 0.0055, 0.3771], ["In", 0.5077, 0.753, 0.3733], ["In", 0.7394, 0.4911, 0.3739], ["Sb", 0.125, 0.125, 0.3283], ["Sb", 0.375, 0.375, 0.3283], ["Sb", 0.125, 0.625, 0.3283], ["Sb", 0.375, 0.875, 0.3283], ["Sb", 0.625, 0.125, 0.3283], ["Sb", 0.875, 0.375, 0.3283], ["Sb", 0.625, 0.625, 0.3283], ["Sb", 0.875, 0.875, 0.3283], ["In", 0.0, 0.0, 0.2814], ["In", 0.25, 0.25, 0.2814], ["In", 0.0, 0.5, 0.2814], ["In", 0.25, 0.75, 0.2814], ["In", 0.5, 0.0, 0.2814], ["In", 0.75, 0.25, 0.2814], ["In", 0.5, 0.5, 0.2814], ["In", 0.75, 0.75, 0.2814], ["Sb", 0.125, 0.375, 0.2345], ["Sb", 0.375, 0.125, 0.2345], ["Sb", 0.125, 0.875, 0.2345], ["Sb", 0.375, 0.625, 0.2345], ["Sb", 0.625, 0.375, 0.2345], ["Sb", 0.875, 0.125, 0.2345], ["Sb", 0.625, 0.875, 0.2345], ["Sb", 0.875, 0.625, 0.2345], ["In", 0.0, 0.25, 0.1876], ["In", 0.25, 0.0, 0.1876], ["In", 0.0, 0.75, 0.1876], ["In", 0.25, 0.5, 0.1876], ["In", 0.5, 0.25, 0.1876], ["In", 0.75, 0.0, 0.1876], ["In", 0.5, 0.75, 0.1876], ["In", 0.75, 0.5, 0.1876], ["Sb", 0.125, 0.125, 0.1407], ["Sb", 0.375, 0.375, 0.1407], ["Sb", 0.125, 0.625, 0.1407], ["Sb", 0.375, 0.875, 0.1407], ["Sb", 0.625, 0.125, 0.1407], ["Sb", 0.875, 0.375, 0.1407], ["Sb", 0.625, 0.625, 0.1407], ["Sb", 0.875, 0.875, 0.1407], ["In", 0.0079, 0.9917, 0.0929], ["In", 0.2527, 0.2512, 0.0926], ["In", 0.0113, 0.4913, 0.0917], ["In", 0.2436, 0.7574, 0.0954], ["In", 0.5018, 0.9982, 0.0924], ["In", 0.7488, 0.2524, 0.0962], ["In", 0.4859, 0.5108, 0.0952], ["In", 0.7504, 0.754, 0.0937], ["Sb", 0.138, 0.3748, 0.0391], ["Sb", 0.3776, 0.1267, 0.0448], ["Sb", 0.1102, 0.8507, 0.0451], ["Sb", 0.3571, 0.6305, 0.0468], ["Sb", 0.636, 0.4002, 0.0572], ["Sb", 0.8815, 0.1326, 0.0521], ["Sb", 0.6318, 0.8778, 0.0431], ["Sb", 0.8851, 0.6324, 0.0475], ["In", 0.0159, 0.2292, 0.9984], ["In", 0.2483, 0.9814, 0.0088], ["In", 0.9112, 0.7538, 0.9815], ["In", 0.2482, 0.5144, 0.9886], ["In", 0.524, 0.2637, 0.0148], ["In", 0.7469, 0.0323, 0.0025], ["In", 0.5173, 0.7211, 0.0063], ["In", 0.7358, 0.5362, 0.0023], ["O", 0.1705, 0.3894, 0.7087], ["O", 0.1654, 0.6045, 0.5761], ["O", 0.6613, 0.1871, 0.9941], ["Ti", 0.8908, 0.5048, 0.777], ["Ta", 0.0355, 0.6373, 0.5959], ["Ti", 0.526, 0.078, 0.703], ["Ti", 0.7522, 0.4427, 0.8532], ["O", 0.82, 0.9585, 0.6653], ["O", 0.3762, 0.5132, 0.671], ["Ti", 0.2712, 0.3004, 0.6206], ["O", 0.8906, 0.3094, 0.7313], ["O", 0.264, 0.5947, 0.733], ["O", 0.1264, 0.5112, 0.8547], ["O", 0.5404, 0.0431, 0.5045], ["Ti", 0.6183, 0.0931, 0.5401], ["Ti", 0.9171, 0.2789, 0.8395], ["O", 0.6708, 0.1046, 0.6831], ["O", 0.8671, 0.0817, 0.7176], ["O", 0.0292, 0.4916, 0.7777], ["O", 0.292, 0.9197, 0.6424], ["O", 0.8365, 0.2626, 0.6656], ["O", 0.7744, 0.6668, 0.9627], ["Ti", 0.0419, 0.8569, 0.7468], ["O", 0.3138, 0.8035, 0.7324], ["Ti", 0.63, 0.7248, 0.6161], ["O", 0.8794, 0.3748, 0.8779], ["O", 0.557, 0.5091, 0.7173], ["O", 0.4041, 0.7001, 0.5484], ["Ta", 0.8756, 0.4036, 0.9328], ["O", 0.5272, 0.1468, 0.5756], ["O", 0.9115, 0.9162, 0.9898], ["O", 0.8179, 0.4842, 0.6603], ["O", 0.3654, 0.5202, 0.5814], ["O", 0.0339, 0.9879, 0.7304], ["O", 0.5972, 0.1741, 0.8199], ["Ta", 0.2092, 0.8182, 0.835], ["O", 0.6005, 0.3503, 0.7735], ["Ta", 0.3954, 0.544, 0.7268], ["Ti", 0.0158, 0.9594, 0.5735], ["Ti", 0.9436, 0.4163, 0.5757], ["O", 0.407, 0.2885, 0.6303], ["O", 0.1057, 0.7235, 0.6369], ["Ti", 0.0218, 0.6988, 0.6806], ["O", 0.8733, 0.6429, 0.786], ["O", 0.4292, 0.5662, 0.7801], ["Ta", 0.0017, 0.8566, 0.8884], ["Ta", 0.0127, 0.9856, 0.9618], ["Ti", 0.4405, 0.8369, 0.7141], ["O", 0.5649, 0.3524, 0.9599], ["Ti", 0.3917, 0.4036, 0.5375], ["Ti", 0.2697, 0.5919, 0.5416], ["O", 0.9186, 0.5419, 0.933], ["O", 0.3915, 0.3497, 0.4875], ["O", 0.7636, 0.8653, 0.7335], ["O", 0.0252, 0.7389, 0.849], ["O", 0.1012, 0.9132, 0.6109], ["Ti", 0.6741, 0.2612, 0.9506], ["O", 0.496, 0.4324, 0.8393], ["Ti", 0.6372, 0.0463, 0.9127], ["Ti", 0.5522, 0.3119, 0.82], ["Ti", 0.936, 0.6965, 0.5205], ["O", 0.4865, 0.057, 0.6529], ["O", 0.6943, 0.5474, 0.8238], ["O", 0.5099, 0.2117, 0.7185], ["O", 0.2379, 0.3942, 0.7948], ["O", 0.5367, 0.6628, 0.8469], ["O", 0.6717, 0.3357, 0.6987], ["O", 0.7307, 0.9924, 0.7953], ["Ti", 0.5154, 0.2681, 0.5978], ["O", 0.2433, 0.4592, 0.5253], ["O", 0.3029, 0.7073, 0.6291], ["O", 0.7009, 0.6575, 0.7472], ["O", 0.0797, 0.8755, 0.9386], ["O", 0.8191, 0.1938, 0.814], ["O", 0.4975, 0.7631, 0.9498], ["O", 0.4764, 0.8237, 0.8852], ["Ti", 0.028, 0.2015, 0.615], ["O", 0.115, 0.9096, 0.8608], ["Ti", 0.9411, 0.2105, 0.7028], ["O", 0.4461, 0.9095, 0.5826], ["Ti", 0.6841, 0.6746, 0.8407], ["Ti", 0.1684, 0.3375, 0.5436], ["O", 0.8896, 0.8061, 0.4886], ["O", 0.9819, 0.3437, 0.9577], ["O", 0.7461, 0.6395, 0.6063], ["O", 0.2713, 0.217, 0.7429], ["O", 0.763, 0.1065, 0.615], ["O", 0.6716, 0.7036, 0.8961], ["O", 0.58, 0.5729, 0.9898], ["O", 0.0138, 0.0958, 0.5829], ["O", 0.9511, 0.125, 0.9581], ["Ti", 0.3325, 0.3143, 0.7726], ["O", 0.141, 0.2637, 0.5917], ["O", 0.0407, 0.951, 0.5243], ["O", 0.9287, 0.6652, 0.6361], ["O", 0.4436, 0.5321, 0.5129], ["O", 0.7652, 0.4046, 0.9685], ["O", 0.6321, 0.2839, 0.6248], ["O", 0.039, 0.2995, 0.6665], ["O", 0.7963, 0.6489, 0.5187], ["Ti", 0.2155, 0.5894, 0.8844], ["Ti", 0.1122, 0.4314, 0.8131], ["O", 0.4783, 0.8368, 0.6622], ["O", 0.3914, 0.456, 0.9768], ["O", 0.8483, 0.4116, 0.812], ["Ti", 0.5099, 0.484, 0.9575], ["O", 0.5012, 0.5654, 0.9151], ["O", 0.234, 0.671, 0.5043], ["O", 0.925, 0.7524, 0.9211], ["O", 0.4196, 0.2663, 0.8063], ["O", 0.5628, 0.7992, 0.7388], ["O", 0.6037, 0.1795, 0.9178], ["O", 0.9923, 0.8461, 0.6878], ["O", 0.5991, 0.7389, 0.5661], ["O", 0.0593, 0.191, 0.7298], ["O", 0.9271, 0.5781, 0.5631], ["Ti", 0.768, 0.5614, 0.5608], ["O", 0.1444, 0.8487, 0.7824], ["O", 0.8262, 0.6721, 0.8587], ["O", 0.8773, 0.6793, 0.7033], ["Ti", 0.8194, 0.6352, 0.9143], ["Ti", 0.4279, 0.9398, 0.6339], ["O", 0.7514, 0.5093, 0.9004], ["O", 0.2478, 0.8323, 0.5674], ["O", 0.7087, 0.7811, 0.8052], ["O", 0.9286, 0.8177, 0.7736], ["O", 0.35, 0.9173, 0.9707], ["O", 0.0116, 0.6162, 0.4935], ["Ti", 0.446, 0.9057, 0.9358], ["Ta", 0.5406, 0.6389, 0.5311], ["Ti", 0.2101, 0.8283, 0.6181], ["O", 0.3274, 0.8908, 0.8344], ["O", 0.516, 0.6402, 0.6248], ["Ta", 0.7161, 0.103, 0.8279], ["O", 0.508, 0.3612, 0.5592], ["O", 0.0226, 0.4807, 0.6143], ["O", 0.118, 0.0625, 0.9866], ["O", 0.814, 0.486, 0.735], ["Ti", 0.8001, 0.385, 0.6997], ["O", 0.2448, 0.6968, 0.8039], ["O", 0.6893, 0.9815, 0.5617], ["Ti", 0.3728, 0.8372, 0.5478], ["O", 0.2252, 0.2073, 0.6583], ["O", 0.6229, 0.9982, 0.7346], ["O", 0.8576, 0.3883, 0.4949], ["O", 0.7643, 0.0815, 0.8778], ["O", 0.4066, 0.9977, 0.8968], ["Ti", 0.5972, 0.644, 0.7142], ["O", 0.591, 0.6818, 0.4859], ["O", 0.5627, 0.9731, 0.9485], ["Ti", 0.9076, 0.7547, 0.8257], ["O", 0.759, 0.0421, 0.9441], ["O", 0.0594, 0.5597, 0.6825], ["O", 0.2163, 0.422, 0.6347], ["O", 0.177, 0.2484, 0.5077], ["O", 0.3726, 0.8677, 0.495], ["O", 0.6753, 0.6703, 0.6711], ["O", 0.0115, 0.7487, 0.5628], ["Ti", 0.8082, 0.6168, 0.658], ["Ti", 0.2232, 0.7185, 0.7539], ["Ti", 0.7201, 0.2018, 0.6488], ["O", 0.8043, 0.4351, 0.5733], ["Ti", 0.552, 0.3462, 0.7265], ["O", 0.6763, 0.8545, 0.6256], ["O", 0.5244, 0.9146, 0.8043], ["O", 0.0423, 0.3138, 0.8233], ["Ti", 0.5359, 0.6966, 0.9036], ["Ta", 0.6358, 0.8872, 0.7757], ["O", 0.8043, 0.2502, 0.9287], ["Ti", 0.7541, 0.001, 0.7095], ["O", 0.3064, 0.3158, 0.5663], ["Ti", 0.9632, 0.987, 0.6853], ["O", 0.8834, 0.9179, 0.5875], ["O", 0.0957, 0.7271, 0.7271], ["Ti", 0.0978, 0.4375, 0.663], ["O", 0.5944, 0.0014, 0.8651], ["O", 0.9438, 0.1853, 0.8763], ["Ti", 0.8687, 0.1241, 0.9136], ["O", 0.4543, 0.6713, 0.7093], ["O", 0.6667, 0.3408, 0.8542], ["O", 0.2155, 0.7299, 0.8785], ["O", 0.4061, 0.3916, 0.7361], ["Ti", 0.8157, 0.7333, 0.7462], ["O", 0.9502, 0.9892, 0.9097], ["O", 0.7033, 0.1852, 0.5211], ["O", 0.9367, 0.2872, 0.5953], ["O", 0.6334, 0.5401, 0.5477], ["Ta", 0.1723, 0.2495, 0.7059], ["Ti", 0.459, 0.9347, 0.8557], ["O", 0.889, 0.8715, 0.8535], ["O", 0.3362, 0.5601, 0.8621], ["Ta", 0.3833, 0.5936, 0.6274], ["O", 0.2123, 0.5585, 0.934], ["Ti", 0.4471, 0.5557, 0.8319], ["Ta", 0.7612, 0.9623, 0.6067], ["O", 0.4367, 0.9748, 0.7194], ["O", 0.0398, 0.4039, 0.5365], ["O", 0.9979, 0.1038, 0.6594]]}, "definitions": "The barrier for holes is the channel's valence edge less the insulator's, and that for electrons is the insulator's conduction edge less the channel's. By our own rule, the glass's valence edge passes over one filled level for every 20 anions, which in oxides usually puts it 0.2 to 0.7 eV under the highest, and with nitrogen can put it further. Its conduction edge passes over up to as many empty levels that are spread over fewer than ten atoms.", "notes_on_the_results": {"caveats": ["The channel has next to no gap in this calculation, and any that the real one has would lower the barrier for electrons."]}, "run_times": ["r²SCAN and HSE06 on the channel's crystal in our DFT code (8 atoms): 59 s on 16 vCPUs (AMD EPYC).", "melt, quench and vibrations of the glass with PET-MAD, 6 runs (93 atoms): 1,829 to 2,070 s each on 4 vCPUs (AMD EPYC).", "r²SCAN relaxation of the glass in our DFT code, 6 runs (93 atoms): 192 to 493 s each on 16 vCPUs (AMD EPYC, Intel Xeon).", "levels of the glass in our DFT code, once with HSE06 and twice with dielectric-dependent PBE0, 6 runs (93 atoms): 245 to 669 s each on 16 vCPUs (AMD EPYC, Intel Xeon).", "melt and quench of the insulator on the channel with PET-MAD, 10 runs (286 atoms): 699 to 1,769 s each on 16 vCPUs (AMD EPYC, Intel Xeon).", "r²SCAN relaxation of the stack in our DFT code, 10 runs (286 atoms): 529 to 2,100 s each on 16 vCPUs (AMD EPYC, Intel Xeon)."]}